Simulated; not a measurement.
{"fragment": "Mo(CH3C(CH2)(CH3)N)", "formula": "MoC4H8N", "face": "tetragonal MoSi₂(110)", "about": "Part of a network of reactions for the thermal atomic layer deposition of MoSi2 on itself. The slab was cut from the crystal at rev-vdW-DF2's lattice (a = 3.215, c = 7.867 Å), and is 6.8 Å thick, with its lowest 50% of atoms held and Mo and Si outermost. In rev-vdW-DF2 its surface energy is 8% above that of the lowest face that was tried, (112), at chemical potentials midway between those of the film's equilibria with its two neighbouring solids. In rev-vdW-DF2's tests of this slab with Cl, CO and an adatom, a finer k-mesh than the energies' moved an energy of adsorption by up to 0.005 eV (0.2%), a wider cell (where the site was the same) by 0.007 eV (0.3%), and more held layers by 0.04 eV (2.1%), where the percentages are of those energies' mean size. The film is taken to be this form of the crystal, though it may grow in another, or be amorphous.", "method": "Plane-wave PAW DFT. rev-vdW-DF2 made the structures and vibrations, from starts that learned potentials proposed, and r²SCAN+rVV10, optB88-vdW and RPBE are single points on those structures. optB88-vdW is close kin to rev-vdW-DF2, so their agreement shows little, and RPBE has no dispersion, so it binds large fragments too weakly. A star marks what is adsorbed. Each fragment is alone in its cell on a clean face, where a film that grows is crowded and rough. Energies are electronic, with no zero-point energy unless they say so. The slab is Mo28Si56, with its lowest 42 atoms held, in a cell of 1.25 nm² by 25 Å, with a dipole correction. Its k-mesh is 2×2 shifted for structures and 3×3 for energies, which are extrapolated from a Gaussian smearing of 0.2 eV. Each energy had a search for lower electronic states. rev-vdW-DF2's also tested for a magnet, and the other methods have spin only where it found one. Free molecules and solids were relaxed in rev-vdW-DF2 too, in cells and meshes of their own, and each method has one cutoff for them and the slab. Atoms count as bonded within 1.22 times the sum of their covalent radii plus 0.1 Å, and hollows of different stacking aren't told apart. Wavenumbers are with the slab held still, so by the reduced mass the stretch of a bond to one of its atoms is too low, by up to about half where that atom is much the lighter.", "search": "The learned potential PET-MAD relaxed 112 starts, which were made by docking it at random sites. It then tried 96 changes to the lowest. Another learned potential relaxed 144 more starts. DFT relaxed 5 of the proposed structures.", "known_errors": ["Against 9 binding energies of H, O and small molecules on Ru, Rh and Ir, derived from measurements, the mean absolute error was 0.33 eV (29% of the mean size) in rev-vdW-DF2, 0.49 (43%) in r²SCAN+rVV10, 0.33 (29%) in optB88-vdW and 0.29 (25%) in RPBE. In rev-vdW-DF2, all of them were too strong. RPBE's error is mostly that of NH₃ and two alkanes, which it binds too weakly or not at all. In rev-vdW-DF2, 7 differences between them of over 0.2 eV (0.61 on average) were 25% off, and 100% had the right sign. So rev-vdW-DF2 missed our pass mark (0.2 eV and 25%, with differences under 50% off and 85% right in sign). Trends between faces are barely tested. No measured case had a halogen, a precursor or a large ligand, or was on Mo or a compound.", "In all 26 whole reactions that were checked against tabulated enthalpies (of metal halides, carbonyls and RuO₄), all four methods put the way from the gaseous precursor to the film too far uphill, by a mean 1.6 to 1.9 eV a molecule (47% to 57% of the mean size). Their spread doesn't show this error, and how it's shared among the steps is unknown.", "A random 75 early fragments were searched again, about three times as hard and from another seed. In rev-vdW-DF2 that found a state over 0.1 eV lower (3% of a mean formation energy) in 6 of them, by at most 0.8 eV. The larger ones among them had had about 50 to 65 starts on PET-MAD, where later ones have 112."], "first_starts_that_became_something_else_on_PET-MAD": {"Mo(cyclo[C(CH3)2CH2N])*": 10}, "formation_energy_eV": {"reaction": "Mo(solid) + 4 CH4(g) + NH3(g) → Mo(CH3C(CH2)(CH3)N)* + 5.5 H2(g)", "rev-vdW-DF2": 3.7, "r²SCAN+rVV10": 4.2, "optB88-vdW": 3.6, "RPBE": 5.67, "range": "2.07 eV, 48% of their mean size (0.60 eV without RPBE)", "signs": "agree"}, "in_rev-vdW-DF2": {"bonded": "Mo to 2 Mo and 3 Si; C to 1 Mo and 1 Si; H to 1 Mo; N to 1 Mo and 1 Si", "bonds_to_the_slab_Å": {"Mo1–Si(s)": [2.25, 2.62, 2.84], "Mo1–Mo(s)": [2.47, 3.13], "C2–Si(s)": [1.97], "C2–Mo(s)": [2.64], "H4–Mo(s)": [2.05], "N14–Si(s)": [1.86], "N14–Mo(s)": [2.29]}, "own_bonds_Å": {"C2–H4": 1.16, "C2–C5": 1.53, "C5–C6": 1.53, "C5–C10": 1.53, "Mo1–N14": 2.02, "C5–N14": 1.48}, "bader_charge_e": -1.66, "bader_charges_e": {"Mo1": 0.13, "C2": -0.63, "C5": 0.35, "C6": 0.01, "C10": 0.02, "N14": -1.48}, "work_function_eV": {"clean": 4.45, "with_it": 3.94}, "d_band_centre_of_the_bonded_atoms_when_clean_eV": -0.11, "largest_move_of_a_slab_atom_Å": 0.54, "wavenumbers_cm-1": "91 117 151 160 186 233 241 248 262 275 377 408 458 514 558 623 667 825 906 908 946 979 1023 1107 1167 1193 1213 1338 1358 1393 1417 1422 1436 1440 2357 2918 2927 2939 2985 2993 3002 3007", "poses_and_their_eV_above_it_on_the_structures_mesh": [["Mo to 2 Mo and 3 Si; C to 1 Mo and 1 Si; H to 1 Mo; N to 1 Mo and 1 Si", 0.0], ["Mo to 2 Mo and 2 Si; N to 1 Mo and 1 Si", 0.0], ["Mo to 2 Mo and 2 Si; N to 1 Mo", 0.16], ["Mo to 2 Mo and 2 Si; N to 1 Mo", 0.19], ["Mo to 2 Mo and 2 Si; C to 1 Mo and 1 Si; H to 1 Mo; N to 1 Mo and 1 Si", 0.32]], "structure_Å": "Mo1 0.00 0.00 1.54; C2 4.04 1.56 1.87; H3 5.01 1.58 2.39; H4 3.75 2.68 1.87; C5 2.93 0.83 2.64; C6 2.20 1.75 3.62; H7 1.74 2.59 3.08; H8 1.40 1.20 4.14; H9 2.89 2.15 4.37; C10 3.51 -0.38 3.39; H11 2.70 -0.95 3.87; H12 4.04 -1.05 2.70; H13 4.22 -0.05 4.16; N14 1.99 0.36 1.60; Si(s) -0.05 -1.18 -0.37; Si(s) 1.68 1.39 0.09; Si(s) -2.54 -0.31 0.31; Mo(s) -0.85 1.65 -0.09; Mo(s) 2.44 -1.23 0.01; Si(s) 4.38 0.71 0.13; Mo(s) 3.44 3.24 -0.08"}, "run_times": ["a search for a fragment's poses with the learned potential PET-MAD (98 atoms): 654 s on 16 vCPUs (AMD EPYC).", "relaxations with a learned potential, and not DFT (98 atoms): 26 s on one shared H100.", "rev-vdW-DF2 relaxation of a slab, 6 runs (84 to 98 atoms): 23 to 543 s each on 16 vCPUs (AMD EPYC, Intel Xeon).", "rev-vdW-DF2 single point on a slab, with a search for lower electronic states, 4 runs (84 to 98 atoms): 23 to 368 s each on 16 vCPUs (AMD EPYC, Intel Xeon).", "r²SCAN+rVV10 single point on a slab, with a search for lower electronic states, 2 runs (84 to 98 atoms): 89 to 186 s each on 16 vCPUs (AMD EPYC).", "optB88-vdW single point on a slab, with a search for lower electronic states, 2 runs (84 to 98 atoms): 34 to 59 s each on 16 vCPUs (AMD EPYC).", "RPBE single point on a slab, with a search for lower electronic states, 2 runs (84 to 98 atoms): 37 to 52 s each on 16 vCPUs (AMD EPYC).", "rev-vdW-DF2 force constants of an adsorbate by finite differences in the DFT code, 3 runs (98 atoms): 455 to 761 s each on 16 vCPUs (AMD EPYC, Intel Xeon)."]}